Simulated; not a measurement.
{"formula": "LaIn2", "space_group": "Imma", "property": "electron–phonon coupling and superconductivity", "method": {"name": "An attempt at harmonic phonons and their coupling to the electrons by linear response in r²SCAN, without spin–orbit coupling, and then at the isotropic Eliashberg equations, with an assumed μ* of 0.13, the conventional value (arXiv:cond-mat/9604124), which we take at the phonons' root mean square energy", "program": "dft", "known_error": "In our tests on 39 superconductors it gave 0.3 to 5.5 times the measured transition temperature, and typically 1.3 times, on 20 its λ was typically 1.5 times the value inferred from experiment, and a few metals that hardly superconduct, or don't, got transitions of up to 12 K."}, "notes": ["The DFT code relaxed the crystal again in r²SCAN, where its volume is the same. Linear response gave its harmonic phonons and their coupling to the electrons, on a mesh that stands for a supercell 12 Å wide. The electrons' smearing of 0.4 eV, with which the phonons were calculated, can hide a weak charge-density wave. For the sums over the Fermi surface, the phonons and their coupling were interpolated onto a much denser mesh."], "caution": "Some of these results are doubtful; see the notes after them.", "values": {"electron_phonon_coupling_lambda": null, "superconducting_temperature_K": null}, "structure": {"cell": {"a": 4.778, "b": 7.75, "c": 9.219}, "sites": [["La", "4e", 0, 0.25, 0.0597], ["In", "8h", 0, 0.0536, 0.6597]], "relaxed_in": "r²SCAN", "starting_structure": "a calculated one from the Materials Project"}, "ground_state": {"method": "r²SCAN", "program": "dft", "energy_above_hull_meV_per_atom": 0, "magnetic_order": "ferromagnetic"}, "notes_on_the_results": {"notes": ["No value is given. The ground state has moments, which a run in PBEsol didn't keep, and this calculation is of the crystal without them.", "The run's numbers follow all the same. They may be far off.", "Coupling: λ = 0.58, with 0.93 states per eV per atom at r²SCAN's Fermi level. The density of states is averaged over much less than 0.1 eV, and a mean over that range differs from it. The phonons that couple have a logarithmic mean of 9.6 meV and a root mean square of 11.0 meV, so λ⟨ω²⟩ = 70 meV². That product goes inversely as the mass of the atoms that move, so it weighs light atoms most, and compares the strength of scattering only between crystals of like masses. The highest phonon is 19.4 meV.", "Phonons under 10.0 meV give half of λ. By wavevector, the 38% of the zone that couples most strongly gives half. The three lowest of the 18 branches give 25%. By the atoms that move, La gives 0.19 and In gives 0.39.", "Transition: the isotropic Eliashberg equations give 1.4 K with an assumed repulsion of μ* = 0.13 at the phonons' root mean square energy, 2.1 K with 0.10 and 0.84 K with 0.16. McMillan's formula gives 1.5 K, and Allen and Dynes's 1.6 K.", "The anisotropic equations, which let the gap vary over the Fermi surface as it can in a clean crystal, and follow the density of states away from the Fermi level, give 1.7 K. At a quarter of that temperature, the middle 90% of the states at the Fermi level have gaps of 0.17 to 0.33 meV, a spread of 64% of their mean.", "The coupling makes the electrons 1 + λ = 1.58 times as heavy, and with that their heat capacity over the temperature is γ = 10.33 mJ/(mol K²) per formula unit. The bands alone give a plasma energy of E = 2.8 eV and a Fermi speed of v = 0.30 × 10⁶ m/s, in the mean over directions. Without defects, the London penetration depth is then ħc√(1 + λ)/E = 89 nm. Mitrović's fit gives a superconducting gap of Δ = 0.214 meV for the isotropic transition, and so a coherence length of ħv/(πΔ(1 + λ)) = 188 nm.", "With an eighth of the points on the mesh for the Fermi surface, λ comes out 1% higher, and the transition within 0.1 K. The density of states on the mesh for the Fermi surface is 3% above the converged one, so λ is probably about as much too high. The figure that is given for the states at the Fermi level is the converged one, and not the mesh's. The phonons' own mesh wasn't refined. At q = (0, 0.5, 0.5) and q = (0.5, 0.5, 0) in the reciprocal axes of the cell that is given, where a distortion would double the primitive cell, the phonons are merely interpolated, so an instability there could be missed.", "The Fermi level lies on a narrow peak, where the density of states is 38% above its mean over about 0.2 eV either way. The smeared phonons don't feel that peak, and scattering would wash it out, so λ may be too high.", "The remaining notes are on the crystal's structure and ground state.", "Learned potentials relaxed some other structures of this formula and put them higher, and DFT didn't calculate them, so one may still be lower.", "DFT often gives a metal weak moments that the real one lacks, so this one's may not be real."]}, "run_times": {"this_property": ["r²SCAN single point, 2 runs (6 atoms): 6 s (72 k-points) and 19 s (576 k-points) on 4 vCPUs (AMD EPYC).", "r²SCAN relaxation (6 atoms, 256 k-points, 4 steps): 8 s on 16 vCPUs (AMD EPYC).", "r²SCAN DFPT electron–phonon coupling with its ground state, Boltzmann resistivity and Eliashberg equations (6 atoms, 432 k-points, 16-point q-mesh, 8,192-point fine k- and q-mesh): 34 min on 60 vCPUs (Intel Xeon).", "Together these used 34 vCPU-hours."]}}